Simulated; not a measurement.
{"formula": "La5TaN6", "space_group": "C2/m", "property": "band gap", "method": {"name": "HSE06, without phonons or spin–orbit coupling, but for the values that name the coupling", "program": "dft", "known_error": "In our tests HSE06 closed several narrow gaps, of up to 0.3 eV, and an optical one of 0.75 eV. A zero can also be false where the real crystal has a lower symmetry."}, "notes": ["The calculation keeps the crystal's symmetry, so it could miss a gap that needs orbitals or charges to order, or atoms to pair."], "structure": {"cell": {"a": 6.247, "b": 10.846, "c": 6.188, "beta": 109.19}, "sites": [["La", "2a", 0, 0, 0], ["La", "4g", 0, 0.337, 0], ["La", "4h", 0, 0.1675, 0.5], ["Ta", "2d", 0, 0.5, 0.5], ["N", "4i", 0.2868, 0, 0.7277], ["N", "8j", 0.215, 0.3582, 0.7164]], "relaxed_in": "r²SCAN", "starting_structure": "a calculated one from the Alexandria database"}, "values": {"band_gap_eV": 0.0, "band_gap_with_spin_orbit_eV": 0.0}, "ground_state": {"method": "r²SCAN", "program": "dft", "energy_above_hull_meV_per_atom": 40, "band_gap_eV": 0.0, "band_gap_with_spin_orbit_eV": 0.0, "magnetic_order": "none"}, "notes_on_the_results": {"notes": ["When HSE06 is made self-consistent with spin–orbit coupling, there is still no gap."]}, "run_times": {"this_property": ["HSE06 single point with band energies (12 atoms, 80 k-points, bands at 8 k-points): 28 s on 16 vCPUs (AMD EPYC).", "HSE06 single point (12 atoms, 80 k-points): 26 s on 16 vCPUs (Intel Xeon).", "r²SCAN+SOC single point with band energies (12 atoms, 135 k-points, with a search for the band edges over many further k-points): 34 s on 16 vCPUs (AMD EPYC).", "HSE06+SOC single point with band energies (12 atoms, 80 k-points, bands at 3 k-points): 3.9 min on 16 vCPUs (AMD EPYC).", "Together these used 86 vCPU-minutes."]}}